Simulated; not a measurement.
{"material": "amorphous Si₄₄H₃₅C₂₁ at 1.864 g/cm³", "nominal_atomic_percent": {"C": 21.0, "H": 35.0, "Si": 44.0}, "how_its_cells_were_made": "Learned potentials (NEPs) cooled 6 melts of about 132 atoms (starting temperature 2900 to 3400 K) at 6.3 to 29 K/ps, at the stated density. Of several coolings of each, the amorphous one of lowest energy was annealed by the learned potential PET-MAD. The amorphous ones were 2 from NEP89 and 4 from the NEP fitted to PBEsol. VASP, in r²SCAN+rVV10 without spin, then relaxed each glass's atoms at 0 K. Springs hindered gas molecules from forming while it was hot. The density is an input. So fast a quench leaves far more dangling bonds than a real film has, and the composition may really crystallise or unmix.", "caution": "Some of these results are doubtful; see the notes after them.", "cell": "Number 1 of 6. One cell's values scatter about the glass's.", "atoms_in_the_cell": {"C": 28, "H": 46, "Si": 58}, "structure": {"method": "A learned potential's quench, last relaxed in r²SCAN+rVV10 by our DFT code.", "cubic_cell_side_angstrom": 12.146, "positions_angstrom": {"C": [[11.26, 3.91, 10.66], [4.42, 8.48, 11.46], [3.47, 11.55, 12.09], [3.04, 1.54, 4.52], [3.65, 11.36, 3.35], [0.64, 0.26, 3.14], [8.29, 5.95, 9.71], [5.87, 8.66, 11.27], [7.17, 5.09, 9.06], [3.36, 3.7, 8.99], [11.9, 4.55, 9.67], [11.41, 4.78, 8.29], [4.21, 10.52, 8.38], [6.36, 8.36, 10.04], [11.89, 2.06, 0.83], [0.61, 0.55, 10.29], [11.93, 11.14, 0.48], [5.97, 0.43, 10.3], [4.23, 2.91, 8.03], [2.91, 1.47, 1.35], [1.66, 7.23, 8.75], [3.49, 3.2, 10.42], [0.19, 3.09, 4.01], [9.41, 11.59, 8.94], [1.05, 1.91, 6.77], [1.62, 8.82, 11.87], [0.99, 11.26, 9.9], [2.57, 0.37, 0.46]], "H": [[0.05, 4.59, 7.55], [5.56, 8.16, 9.31], [6.8, 1.14, 10.4], [3.58, 9.8, 7.86], [0.6, 0.95, 6.51], [11.4, 9.25, 10.62], [0.5, 0.07, 4.21], [9.16, 8.6, 9.63], [10.64, 10.51, 6.67], [2.3, 6.71, 9.47], [11.13, 5.83, 8.14], [8.94, 12.11, 9.77], [2.66, 11.34, 6.08], [4.52, 3.31, 10.77], [3.23, 2.14, 10.48], [0.29, 2.5, 7.28], [1.56, 6.61, 7.86], [3.84, 11.52, 8.2], [1.88, 8.15, 11.04], [5.29, 2.99, 8.28], [3.65, 4.76, 8.94], [10.16, 10.88, 9.31], [1.23, 1.31, 9.8], [2.1, 8.18, 8.47], [4.11, 3.26, 7.0], [3.95, 8.43, 10.46], [7.34, 4.02, 9.18], [5.23, 10.44, 8.01], [2.32, 3.66, 8.67], [7.12, 5.27, 7.97], [4.21, 10.32, 9.45], [6.19, 5.33, 9.47], [9.23, 5.73, 9.2], [2.08, 11.17, 9.83], [0.75, 4.96, 9.88], [8.65, 11.04, 8.39], [11.72, 0.78, 10.01], [2.85, 3.74, 11.11], [9.88, 0.18, 8.3], [3.98, 1.84, 8.05], [10.55, 4.15, 8.05], [0.59, 10.99, 8.91], [0.67, 7.4, 9.18], [5.23, 0.85, 9.62], [1.86, 1.71, 7.47], [6.36, 11.66, 9.86]], "Si": [[10.0, 1.69, 0.39], [6.49, 2.88, 5.21], [9.29, 1.44, 2.8], [3.44, 5.93, 1.72], [7.54, 9.83, 5.53], [0.67, 4.91, 3.51], [10.03, 5.38, 5.38], [4.55, 4.69, 3.48], [2.46, 0.67, 2.94], [3.17, 7.17, 5.27], [3.39, 9.7, 2.56], [1.09, 8.41, 5.32], [5.99, 5.14, 5.36], [5.4, 12.04, 3.13], [10.09, 5.3, 1.0], [3.25, 9.68, 0.21], [0.76, 7.76, 1.06], [11.82, 1.81, 2.69], [11.9, 3.88, 0.25], [10.09, 11.43, 0.21], [7.94, 6.35, 5.59], [9.36, 4.65, 3.19], [7.94, 7.78, 9.33], [5.87, 3.76, 1.71], [0.04, 10.84, 2.32], [7.39, 1.29, 6.6], [2.6, 4.89, 4.83], [6.46, 5.64, 0.48], [6.9, 8.97, 0.65], [1.7, 2.69, 5.19], [1.26, 8.95, 3.02], [8.79, 11.37, 2.17], [9.32, 1.16, 5.29], [5.05, 6.87, 6.66], [10.29, 10.21, 3.49], [10.58, 3.19, 4.78], [1.23, 5.43, 1.29], [0.37, 10.03, 11.22], [10.13, 7.96, 3.24], [4.3, 7.64, 3.12], [6.1, 11.82, 5.4], [3.66, 11.94, 5.15], [11.71, 6.76, 4.54], [9.73, 10.97, 5.58], [6.53, 7.32, 2.24], [7.19, 8.0, 7.06], [7.93, 7.99, 3.96], [10.56, 7.64, 0.97], [5.26, 0.09, 11.99], [4.71, 1.81, 1.31], [0.7, 0.61, 0.02], [9.15, 9.29, 0.05], [4.64, 2.28, 3.94], [7.63, 3.12, 3.14], [8.45, 5.09, 11.45], [6.62, 11.14, 1.37], [9.52, 3.06, 10.68], [4.42, 6.54, 11.87]]}}, "density": {"method": "It's an input.", "g_per_cm3": 1.86}, "pressure": {"method": "The static pressure at that density, in r²SCAN+rVV10 by our DFT code.", "known_error": "It was within 1.5 GPa of VASP's in 19 films. It depends on the quench, and isn't a prediction of a deposited film's stress.", "gpa": 0.1}, "thermal_conductivity": {"method": "Calculated by the harmonic theory of Allen and Feldman, in r²SCAN+rVV10 without spin, by our plane-wave PAW DFT code. That relaxed the cell's atoms again at its volume, to 0.003 eV/Å, and found its force constants by perturbation theory, at 500 eV and the k-point (¼, ¼, ¼). They were interpolated to 4×4×4 wavevectors. The long-ranged forces of the Born charges are left out in this cell, where the filled and empty levels at that k-point, which may be a defect's, lie within 0.5 eV, and the levels there are smeared by 0.05 eV. A mode's diffusivity sums its couplings to the others by the heat flux, and we gave that sum's delta function a Gaussian's standard deviation of 1.2 meV, which is four spacings of the lower half of the modes. The modes have Bose–Einstein statistics, and the structure is frozen at every temperature. Anharmonicity, the long free paths of sound waves, any electrons' heat and a film's interfaces are left out.", "known_error": "It failed its check, and can read far too low. For 17 films of silicon nitride, silicon and carbon at room temperature, it gave a median 0.7 of the measured value, and 0.4 to 1.0 for eight in ten. It told them apart no better than one constant does. Hydrogenated silicon came out at a third of the measured value, and a bulk diamond-like carbon at under a tenth. Three carbon films read 0.8 to 1.5 at room temperature, and 0.4 to 0.9 at 100 K.", "cautions": ["Some of these results are doubtful; see the notes after them."], "at_300_k_w_per_m_k": 0.484, "along_x_y_and_z_at_300_k_w_per_m_k": [0.557, 0.572, 0.324], "by_temperature_w_per_m_k": {"100 K": 0.305, "150 K": 0.389, "200 K": 0.437, "250 K": 0.466, "300 K": 0.484, "400 K": 0.505, "500 K": 0.516, "600 K": 0.522}, "notes_on_the_results": {"cautions": ["In this cell, halving or doubling the Gaussian changes the value at 100 K by 12%."]}}, "notes_on_the_results": {"caution": ["Some or all of this glass's cells have partly unmixed, into domains about as wide as a cell. So the values can depend on the cell's size, and needn't be a uniform glass's."], "remarks": ["The cells together hold free molecules, which a real film might lose: 1 C3H8, 3 CH4, 1 H6Si2."]}, "run_times": ["r²SCAN+rVV10 relaxation, perturbation theory and Allen–Feldman sums in our DFT code (132 atoms): 1,643 s on 16 vCPUs (AMD EPYC)."]}